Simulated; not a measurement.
{"material": "amorphous Ti₅₃Nb₃₇La₁₀ oxide", "nominal_atomic_percent": {"La": 3.19, "Nb": 11.8, "O": 68.1, "Ti": 16.91}, "how_its_cells_were_made": "The learned potential PET-MAD-S 1.6 cooled 6 melts of about 100 atoms (starting temperature 3300 to 3900 K) at 73 to 86 K/ps, with its pressure corrected to DFT's, to 45% of their starting temperature, and then to 300 K in a few ps. VASP, in r²SCAN+rVV10 without spin, then relaxed each glass's atoms and volume at 0 K. Springs kept the hot anions from pairing. So fast a quench leaves more disorder than a real glass has, and the composition may really crystallise or unmix.", "cell": "Number 4 of 6. One cell's values scatter about the glass's.", "atoms_in_the_cell": {"La": 4, "Nb": 12, "O": 70, "Ti": 17}, "structure": {"method": "A learned potential's quench, last relaxed in r²SCAN+rVV10 by our DFT code.", "cubic_cell_side_angstrom": 10.998, "positions_angstrom": {"La": [[1.76, 3.45, 5.01], [10.78, 9.43, 3.35], [3.05, 9.25, 9.11], [0.04, 3.67, 0.3]], "Nb": [[0.41, 7.77, 10.65], [9.41, 3.45, 7.05], [10.56, 9.49, 7.25], [1.33, 5.66, 7.79], [1.63, 2.43, 8.35], [4.05, 0.93, 3.5], [5.2, 8.41, 4.61], [2.72, 10.65, 5.98], [5.81, 6.85, 10.43], [5.85, 0.39, 8.17], [7.39, 9.58, 1.81], [0.32, 10.98, 0.27]], "O": [[3.08, 2.05, 9.35], [0.07, 2.65, 6.79], [3.47, 2.83, 3.34], [2.19, 10.89, 10.82], [0.42, 1.39, 9.53], [5.99, 6.67, 7.09], [9.33, 5.08, 2.41], [1.27, 5.91, 5.7], [0.51, 9.17, 9.43], [5.19, 4.5, 2.27], [2.33, 1.38, 6.79], [2.33, 0.83, 4.39], [4.26, 10.34, 4.66], [9.7, 0.08, 7.95], [7.33, 0.96, 9.26], [9.98, 4.51, 5.11], [2.47, 6.89, 8.29], [5.36, 2.08, 7.53], [9.32, 7.58, 10.56], [10.92, 6.26, 1.04], [10.03, 9.8, 5.58], [6.92, 8.7, 0.12], [6.11, 9.25, 3.06], [0.05, 7.59, 6.92], [9.03, 8.44, 8.07], [2.25, 7.82, 0.18], [0.1, 6.43, 9.33], [5.5, 4.06, 5.76], [7.11, 5.85, 0.93], [4.72, 0.09, 9.88], [0.03, 9.17, 0.99], [9.23, 10.3, 10.42], [3.99, 0.44, 1.76], [8.86, 2.27, 3.14], [2.78, 5.3, 1.2], [1.05, 4.09, 9.24], [5.76, 6.6, 4.47], [3.76, 7.99, 5.84], [7.26, 4.74, 4.24], [9.71, 1.53, 0.33], [1.73, 9.12, 4.81], [4.75, 7.76, 9.33], [4.65, 2.77, 0.52], [8.33, 6.78, 6.12], [8.86, 10.63, 2.48], [2.12, 2.56, 0.8], [10.3, 7.06, 4.1], [7.42, 7.01, 9.18], [4.79, 7.25, 1.02], [9.11, 5.02, 10.41], [4.15, 10.47, 7.3], [5.66, 1.66, 4.25], [6.87, 0.32, 1.22], [6.78, 0.42, 6.49], [3.37, 5.41, 4.3], [0.86, 4.22, 2.88], [0.53, 0.47, 1.95], [1.48, 9.92, 7.26], [5.48, 5.02, 10.21], [1.52, 7.15, 2.91], [2.33, 4.06, 7.22], [7.48, 2.97, 0.95], [6.62, 8.92, 5.75], [3.74, 7.88, 3.31], [8.11, 2.75, 5.84], [8.63, 7.99, 2.11], [9.24, 2.8, 8.77], [6.77, 9.48, 8.44], [10.22, 5.24, 7.5], [7.86, 4.76, 7.65]], "Ti": [[8.31, 1.42, 1.63], [3.68, 1.16, 10.93], [7.21, 8.03, 7.21], [6.87, 5.37, 6.26], [10.16, 6.45, 5.79], [8.75, 3.96, 3.82], [9.12, 6.07, 9.06], [5.07, 4.92, 4.1], [9.14, 1.04, 9.37], [3.32, 3.6, 1.62], [2.42, 7.37, 4.71], [8.15, 9.01, 9.71], [3.14, 7.03, 1.65], [8.79, 6.45, 1.14], [0.17, 5.86, 2.84], [6.33, 2.1, 5.92], [6.12, 4.1, 0.73]]}}, "density": {"method": "The volume that VASP's r²SCAN+rVV10 gave after the learned potential's quench.", "known_error": "It was 4% from the measured density (root mean square) in 45 oxide glasses and dense films.", "g_per_cm3": 4.5}, "thermal_conductivity": {"method": "Calculated by the harmonic theory of Allen and Feldman, in r²SCAN+rVV10 without spin, by our plane-wave PAW DFT code. That relaxed the cell's atoms again at its volume, to 0.003 eV/Å, and found its force constants by perturbation theory, at 500 eV and Γ. They were interpolated to 4×4×4 wavevectors, with the long-ranged forces of the Born charges. A mode's diffusivity sums its couplings to the others by the heat flux, and we gave that sum's delta function a Gaussian's standard deviation of 1.1 meV, which is four spacings of the lower half of the modes. The modes have Bose–Einstein statistics, and the structure is frozen at every temperature. Anharmonicity, the long free paths of sound waves, any electrons' heat and a film's interfaces are left out.", "known_error": "It usually reads low, and it failed its check on films. For about 55 bulk oxide glasses at room temperature, it gave a median 0.8 of the measured value, and 0.65 to 1.1 for eight in ten. About a quarter of those were measured as diffusivities, which we multiplied by our own heat capacities. For 19 oxide and nitride films the median was 0.8 too, but that range was 0.5 to 1.6, and it predicted the changes between one laboratory's films no better than assuming none. In–Zn and In–Ga–Zn oxides read 0.45 to 0.75, and no oxide of Hf or Zr could be checked. Other temperatures are nearly unchecked, and the cold values can be much lower still, as Si₃N₄'s was at 100 K.", "at_300_k_w_per_m_k": 0.88, "along_x_y_and_z_at_300_k_w_per_m_k": [0.853, 0.885, 0.902], "by_temperature_w_per_m_k": {"100 K": 0.423, "150 K": 0.595, "200 K": 0.72, "250 K": 0.812, "300 K": 0.88, "400 K": 0.967, "500 K": 1.02, "600 K": 1.05}}, "dielectric_response": {"method": "Perturbation theory in r²SCAN+rVV10 by our DFT code, on a shifted 2×2×2 mesh, with the ions' part from the harmonic modes at Γ. One soft mode can dominate that part in a cell.", "known_error": "These weren't themselves checked against measurements. In 356 oxide cells both constants were a median 2% above those of a method in VASP, whose static constant erred by about 25% against measured oxides. That one was 1.6 to 1.8 times too high for five of nine films with much La or Zr, and only 0.4 to 0.6 of the four highest measured constants, those of Nb₂O₅, SrTa₂O₆, LaLuO₃ and a bismuth borate.", "electronic_dielectric_constant": 4.92, "static_dielectric_constant": 30.3, "mean_born_charges_e": {"La": 4.59, "Nb": 6.24, "O": -2.55, "Ti": 5.01}}, "run_times": ["r²SCAN+rVV10 relaxation, perturbation theory with a field and Allen–Feldman sums in our DFT code (103 atoms): 565 s on 16 vCPUs (AMD EPYC)."]}